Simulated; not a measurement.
{"material": "amorphous Ge₃₆As₃₀Te₃₄", "nominal_atomic_percent": {"As": 30.0, "Ge": 36.0, "Te": 34.0}, "how_its_cells_were_made": "A learned potential (a NEP) cooled 6 melts of about 100 atoms (starting temperature 1200 K) at 0.7 K/ps, under 0.3 GPa, and another, PET-MAD, annealed them. VASP, in r²SCAN+rVV10 without spin, then relaxed each glass's atoms and volume at 0 K. The melts were cooled under a load, which was chosen to bring six trial glasses near their measured densities. So fast a quench leaves more disorder than a real glass has, and the composition may really crystallise or unmix.", "cell": "Number 4 of 6. One cell's values scatter about the glass's.", "atoms_in_the_cell": {"As": 30, "Ge": 36, "Te": 34}, "structure": {"method": "A learned potential's quench, last relaxed in r²SCAN+rVV10 by our DFT code.", "cubic_cell_side_angstrom": 14.208, "positions_angstrom": {"As": [[2.6, 3.6, 7.3], [10.19, 10.17, 3.15], [11.17, 13.23, 5.26], [10.56, 12.12, 1.74], [4.01, 10.97, 6.18], [7.34, 7.64, 6.33], [13.35, 8.07, 6.49], [11.79, 3.58, 4.84], [11.09, 2.75, 10.12], [9.93, 4.68, 2.08], [13.58, 5.0, 7.68], [12.28, 1.62, 6.27], [14.12, 10.99, 3.61], [0.17, 1.21, 9.54], [10.92, 7.9, 6.91], [7.89, 9.69, 7.64], [1.0, 11.08, 11.52], [10.59, 10.9, 5.5], [6.81, 8.48, 4.11], [10.08, 6.55, 12.88], [9.76, 4.1, 6.1], [1.78, 13.94, 6.15], [8.18, 4.87, 12.83], [6.25, 12.35, 12.69], [2.08, 8.39, 0.19], [1.51, 3.63, 5.08], [7.35, 11.56, 0.56], [11.53, 4.73, 13.92], [13.12, 2.67, 1.43], [0.03, 7.98, 13.22]], "Ge": [[6.43, 6.62, 12.75], [13.58, 8.52, 8.93], [0.32, 1.49, 5.24], [8.34, 13.61, 1.79], [6.6, 0.63, 12.83], [13.48, 6.13, 0.44], [4.56, 9.29, 4.47], [5.84, 6.29, 3.14], [2.12, 1.28, 8.02], [12.47, 9.55, 2.35], [1.44, 1.05, 13.3], [10.65, 11.78, 8.86], [5.06, 13.03, 3.62], [6.86, 13.61, 8.8], [1.46, 8.66, 2.67], [3.84, 0.51, 4.99], [12.89, 2.78, 8.39], [6.45, 8.77, 9.42], [6.29, 11.53, 7.08], [11.29, 10.25, 12.21], [12.65, 3.43, 11.98], [9.71, 14.2, 11.03], [0.9, 10.46, 9.16], [8.83, 0.17, 5.0], [11.15, 5.56, 7.56], [5.56, 6.96, 7.97], [9.58, 10.65, 14.02], [12.48, 12.85, 3.21], [4.52, 2.71, 10.58], [3.19, 9.88, 12.37], [2.03, 13.37, 11.65], [12.97, 9.97, 14.11], [3.39, 6.23, 0.15], [3.05, 9.75, 8.06], [4.91, 3.85, 6.17], [13.0, 10.38, 5.73]], "Te": [[4.47, 2.12, 13.28], [1.11, 4.24, 0.72], [13.58, 12.04, 7.7], [0.33, 12.01, 0.3], [12.0, 12.69, 11.21], [3.73, 14.17, 9.64], [1.13, 2.96, 11.27], [4.15, 6.11, 11.68], [10.05, 5.11, 9.86], [6.31, 4.57, 8.41], [7.59, 4.21, 1.08], [2.98, 7.15, 7.93], [4.68, 10.62, 9.94], [5.86, 1.34, 6.41], [9.06, 5.95, 4.36], [8.35, 11.91, 10.48], [9.31, 0.17, 7.78], [7.73, 8.61, 11.68], [3.95, 10.9, 2.48], [13.33, 7.06, 2.95], [3.69, 12.38, 13.57], [5.62, 7.77, 0.78], [9.11, 0.84, 13.79], [7.11, 1.86, 10.55], [0.14, 0.57, 2.72], [9.64, 8.06, 0.79], [10.41, 2.24, 3.0], [3.18, 7.06, 4.02], [3.32, 2.57, 3.42], [12.74, 1.13, 13.5], [7.38, 12.04, 4.64], [11.01, 8.88, 9.54], [14.06, 6.16, 10.01], [5.77, 0.57, 1.9]]}}, "density": {"method": "The volume that VASP's r²SCAN+rVV10 gave after the learned potential's quench.", "known_error": "It was about 4% under the measured density in 32 chalcogenide glasses and films.", "g_per_cm3": 5.33}, "thermal_conductivity": {"method": "Calculated by the harmonic theory of Allen and Feldman, in r²SCAN+rVV10 without spin, by our plane-wave PAW DFT code. That relaxed the cell's atoms again at its volume, to 0.003 eV/Å, and found its force constants by perturbation theory, at 300 eV and Γ. They were interpolated to 4×4×4 wavevectors. The long-ranged forces of the Born charges are left out in this cell, where the filled and empty levels at that k-point, which may be a defect's, lie within 0.5 eV, and the levels there are smeared by 0.05 eV. A mode's diffusivity sums its couplings to the others by the heat flux, and we gave that sum's delta function a Gaussian's standard deviation of 0.39 meV, which is four spacings of the lower half of the modes. The modes have Bose–Einstein statistics, and the structure is frozen at every temperature. Anharmonicity, the long free paths of sound waves, any electrons' heat and a film's interfaces are left out.", "known_error": "It usually reads low, and it failed its check on changes. For about 35 chalcogenide glasses and films at room temperature, it gave a median of about 0.75 of the measured value, and 0.6 to 1.15 for eight in ten. Most bulk selenides read about 0.7, as did Ge₂Sb₂Te₅, the best-measured film, while one laboratory's films and two Te-rich glasses mostly read high. It followed the changes among bulk Ge–Ga–Se glasses, but among like tellurides it did worse than assuming none. Other temperatures are unchecked, and many such glasses soften or crystallise below 600 K.", "at_300_k_w_per_m_k": 0.175, "along_x_y_and_z_at_300_k_w_per_m_k": [0.179, 0.16, 0.187], "by_temperature_w_per_m_k": {"100 K": 0.161, "150 K": 0.169, "200 K": 0.173, "250 K": 0.174, "300 K": 0.175, "400 K": 0.176, "500 K": 0.177, "600 K": 0.177}}, "run_times": ["r²SCAN+rVV10 relaxation, perturbation theory and Allen–Feldman sums in our DFT code (100 atoms): 837 s on 16 vCPUs (AMD EPYC)."]}